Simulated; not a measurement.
{"formula": "YI2", "space_group": "R3m", "property": "relaxed structure and formation energy", "method": {"name": "r²SCAN+rVV10", "program": "our DFT code", "known_error": "On layered crystals in our tests, it missed measured formation enthalpies by 0.08 eV per atom and volumes by 1.9% on average. Its competing phases and elements may have used any of our builds. Put on one zero, their energies agreed within 0.13 meV per atom in nine of ten, but about one magnetic run in fifty ended in another state."}, "notes": ["A learned potential took the relaxation's first steps, and DFT finished it. No distortion of lower symmetry was looked for, except any that an order of spins or orbitals brings, so the crystal may be unstable against one.", "The values with spin–orbit coupling rest on a further run, with no atom moved and the spins started along c. All the others leave it out. In our tests on six compounds, our DFT code and VASP differed by 0.01 eV per atom on average in the coupling's effect on the formation energy.", "The hull is built from a list of measured and predicted phases of these elements, in the same method. Most of those were relaxed by a learned potential and then loosely by DFT, which in a few left the potential's cell as it was.", "In our tests the cohesive energies of 22 transition metals missed by 0.4 eV per atom on average, and a compound carries its elements' errors in proportion.", "A label such as I1 counts that element's sites, in the structure's order.", "The formation energy is relative to hcp Y (ferromagnetic in r²SCAN+rVV10, unlike the real metal; the moments lower that metal by about 40 meV per Y atom) and solid I₂.", "Its gap is called direct or indirect in the zone of the magnetic cell, which is 4 times as large as the crystal's primitive cell and folds its bands.", "Without a U, the gap in r²SCAN+rVV10 of a compound with moments on an open d shell can be several times too narrow.", "r²SCAN+rVV10 can choose the wrong magnetic order, or give one to a crystal that really has none."], "caution": "Some of these results are doubtful; see the notes after them.", "values": {"formation_energy_eV_per_atom": -1.494, "energy_above_hull_meV_per_atom": 0, "cohesive_energy_eV_per_atom": 3.91, "band_gap_eV": 0.64, "gap_is_direct": true, "least_direct_gap_eV": 0.64, "density_g_per_cm3": 5.29, "volume_Å3_per_atom": 35.87, "magnetic_order": "antiferromagnetic", "kind_of_order_is_decided_in_this_method": true, "net_moment_μB_per_formula_unit": 0.0, "formation_energy_with_spin_orbit_eV_per_atom": -1.477, "band_gap_with_spin_orbit_eV": 0.62, "dimensions_of_bonding": 2, "is_polar": true, "nearest_neighbours_Å": {"Y–I": 3.1}, "neighbours": {"Y": "6 I at 3.10 Å [YI₆ trigonal prism]", "I1": "3 Y at 3.10 Å", "I2": "3 Y at 3.10 Å"}, "lowest_mixture_of_other_formulas": [{"formula": "YI3", "space_group": "R-3", "share_of_atoms": 0.667, "formation_energy_eV_per_atom": -1.624, "structure_is_from": "the Materials Project"}, {"formula": "YI", "space_group": "R-3m", "share_of_atoms": 0.333, "formation_energy_eV_per_atom": -1.097, "structure_is_by_analogy": true}], "energy_above_that_mixture_meV_per_atom": -46}, "structure": {"cell": {"a": 4.061, "c": 22.606}, "sites": [["Y", "3a", 0, 0, 0], ["I", "3a", 0, 0, 0.2438], ["I", "3a", 0, 0, 0.423]], "relaxed_in": "r²SCAN+rVV10", "before_relaxation": {"source": "a calculated one from the Alexandria database", "space_group": "R3m", "cell": {"a": 4.107, "c": 24.592}, "sites": [["Y", "3a", 0, 0, 0], ["I", "3a", 0, 0, 0.251], ["I", "3a", 0, 0, 0.4156]]}}, "notes_on_the_results": {"notes": ["Through its 6 I, Y shares edges with 6 Y.", "The strongest bonds, judged by their lengths, form layers, and the shortest contact between those is I–I at 4.20 Å.", "Another structure of this formula, one built by analogy with a form of PrI₂, in space group F-43m, lies 47 meV per atom above the crystal.", "In its magnetic order, a distortion shifts atoms by up to 0.01 Å, which is averaged out in the structure that is given."]}, "run_times": {"relaxation_and_ground_state": ["The learned potential PET-MAD, first guess at the structure, which DFT may not use (3 atoms): 17 s on 4 vCPUs (Intel Xeon).", "Our DFT code, r²SCAN+rVV10 single point, 13 runs: from 5 s (3 atoms, 196 k-points, light settings) to 45 s (6 atoms, 128 k-points, spin-polarised, light settings) on 4 vCPUs (Intel Xeon), summing to 4.7 min.", "Our DFT code, r²SCAN+rVV10 single point, 2 runs (12 atoms, 64 k-points, spin-polarised, light settings): 8 to 14 s each on 16 vCPUs (Intel Xeon).", "Our DFT code, r²SCAN+rVV10 relaxation (3 atoms, 196 k-points, spin-polarised, 6 steps): 19 s on 4 vCPUs (Intel Xeon).", "Our DFT code, r²SCAN+rVV10 relaxation, 3 runs (spin-polarised): from 7 s (3 atoms, 392 k-points, 4 steps) to 1.7 min (12 atoms, 512 k-points, 4 steps) on 16 vCPUs (Intel Xeon), summing to 2.2 min.", "Our DFT code, r²SCAN+rVV10 single point with band energies, 3 runs (12 atoms, spin-polarised): from 19 s (36 k-points, bands at 12 k-points) to 2.4 min (512 k-points, bands at 115 k-points) on 16 vCPUs (Intel Xeon), summing to 4.5 min.", "Our DFT code, r²SCAN+rVV10+SOC single point with band energies (12 atoms, 36 k-points, bands at 12 k-points): 61 s on 16 vCPUs (Intel Xeon).", "Together these used 2.5 vCPU-hours."]}}